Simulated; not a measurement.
{"formula": "Sr2LaNpO6", "space_group": "P2_1/c", "property": "electric field gradients and quadrupole couplings", "method": {"name": "r²SCAN+U (U = 1 eV on Np)", "program": "dft", "known_error": "In our tests on 74 crystals, none a known magnet or with a U, 83 quadrupole couplings lay typically 10% from the measured ones, but small ones can be far off, and in four salts with nearly degenerate d orbitals Fe's Mössbauer splittings were mostly 1.6 to 3 times too large."}, "notes": ["The gradients are for atoms at rest. Vzz is the tensor's principal value of largest size. A coupling is the size of eQVzz/h, for the isotope's tabulated quadrupole moment Q (Stone, IAEA, INDC(NDS)-0833, 2021). A site's number counts its element's sites in the structure's order.", "Spin–orbit coupling is left out, which can move the gradients at and beside Np. In our tests it moved some heavy elements' by next to nothing, and Bi's in Bi₂Se₃ by over half.", "The gradients are those of the magnetic state, whose order, uneven filling of the orbitals or slight distortion can give a site a gradient or an asymmetry that the structure's symmetry forbids. Where it makes a site's atoms differ, the largest is given. An NQR line leaves out the hyperfine field of that order, which would split it.", "The remaining notes are on the crystal's structure and ground state.", "The ground state's moments on neptunium are the spins alone, without the orbital moments that spin–orbit coupling brings. The real moments on neptunium, and their order, may be quite different, or they may vanish.", "With spin–orbit coupling a gap in r²SCAN+U is usually too narrow, so it needn't be nearer the real one than the gap without.", "r²SCAN+U can choose the wrong magnetic order, or give one to a crystal that really has none."], "caution": "Some of these results are doubtful; see the notes after them.", "values": {"sites": {"Sr": {"Vzz_1e21_V_per_m2": -6.33, "asymmetry": 0.55, "isotope": "87Sr", "quadrupole_coupling_size_MHz": 46.7, "highest_NQR_line_MHz": 7.59}, "La": {"Vzz_1e21_V_per_m2": 6.95, "asymmetry": 0.8, "Vzz_axis": "at 58° to its shortest bond (to O)", "isotope": "139La", "quadrupole_coupling_size_MHz": 34.6, "highest_NQR_line_MHz": 6.9}, "Np": {"Vzz_1e21_V_per_m2": null}, "O1": {"Vzz_1e21_V_per_m2": 0.63, "asymmetry": 0.5, "isotope": "17O", "quadrupole_coupling_size_MHz": 0.393, "highest_NQR_line_MHz": 0.113}, "O2": {"Vzz_1e21_V_per_m2": -1.61, "asymmetry": 0.5, "isotope": "17O", "quadrupole_coupling_size_MHz": 0.998, "highest_NQR_line_MHz": 0.287}, "O3": {"Vzz_1e21_V_per_m2": -1.32, "asymmetry": 0.25, "isotope": "17O", "quadrupole_coupling_size_MHz": 0.82, "highest_NQR_line_MHz": 0.243}}}, "structure": {"cell": {"a": 6.041, "b": 6.223, "c": 10.527, "beta": 124.78}, "sites": [["Sr", "4e", 0.2586, 0.0486, 0.7466], ["La", "2a", 0, 0, 0], ["Np", "2d", 0.5, 0, 0.5], ["O", "4e", 0.15, 0.0548, 0.2653], ["O", "4e", 0.2632, 0.6811, 0.0518], ["O", "4e", 0.3846, 0.2151, 0.0684]], "relaxed_in": "r²SCAN+U (U = 1 eV on Np)", "starting_structure": "a calculated one from the Alexandria database"}, "ground_state": {"method": "r²SCAN+U", "program": "dft", "energy_above_hull_meV_per_atom": 28, "magnetic_order": "antiferromagnetic", "kind_of_order_is_decided_in_this_method": false}, "notes_on_the_results": {"notes": ["In 10²¹ V/m², Vzz comes out as +8.3 (asymmetry 0.95) at Np. That isn't given as a value, since the f shell may be partly filled, and this calculation can't be relied on for which of its orbitals are filled.", "Where the asymmetry is near 1, Vzz's sign and axis say little.", "The remaining notes are on the crystal's structure and ground state.", "The magnetic order is undecided, since the lowest states are too close to rank with confidence.", "The gap depends on the order: in r²SCAN+U and on the same k-points, another state, with a net moment of 2.0 μB per formula unit, has a gap that is 0.16 eV narrower.", "The electrons with a U may settle in several states, and this is the lowest that a search found in this cell.", "The ground state's band edges weren't searched for again with spin–orbit coupling, so its gap with that may be too wide."]}, "run_times": {"this_property": ["r²SCAN+U single point with electric field gradients (40 atoms, 54 k-points, spin-polarised): 76 s on 16 vCPUs (Intel Xeon)."]}}